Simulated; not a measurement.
{"formula": "PbS", "space_group": "Fm-3m", "property": "a dopant's or impurity's charge states, levels and formation energy", "of": {"defect": "Nb on Pb's site"}, "series": ["Guests on Pb's site in PbS (Fm-3m)", "Nb on Pb's site in different crystals"], "results": {"r²SCAN+rVV10": {"method": {"name": "r²SCAN+rVV10 supercell at one k-point, searched from several starting structures in PBEsol, corrected for its size, and set against HSE06's band edges, with the energies of the states that are stable or nearly so from a larger supercell of 128 atoms at four k-points", "program": "VASP 6.6.1 for the supercells and the alignment of the band edges, and our DFT code for the host's permittivities, gap in HSE06 and competing phases, with our own scripts for the search, the relaxations and the size correction", "known_error": "As it's run here, against 33 measured levels of 4d and 5d metals on a site (21 in Si or Ge), this method was 0.18 eV off on average, or 14% of the gap (35% at worst), and mostly too high, where guessing mid-gap is 26% off. Any that it didn't find in the gap (5) count as at its edge. That passed our mark. For impurities of all sorts it missed our pass mark in Ge, since it lacked over a fifth of the levels and it often mistook the change from one guest to another: 29 levels were 24% of the gap off on average, and mostly too high. The tests of the method as it's run here weren't blind: the calculation, and our rules for which values count, were refined after results on those cases had been seen, though nothing was fitted to them. Formation energies were checked only for 8 interstitial 3d metals in Si, and were 0.43 eV (16%) from measured ones on average, and mostly too low.", "formation_energies": "They are VASP's, all lowered by 0.01 eV, which is our DFT code's difference from it on single points at a charge of +3, each with its own elements. That is because VASP's PAW files here are lighter."}, "values": {"host_band_gap_in_HSE06_eV": 0.8, "stable_charges": [3, 2, 1, 0], "further_charges_may_be_stable": true, "transition_levels": [{"charges": "+3/+2", "rests_on": "a hydrogen-like model with r²SCAN's band mass", "above_valence_band_eV": 0.8, "below_conduction_band_eV": 0.01, "kind": "shallow donor"}, {"charges": "+2/+1", "rests_on": "a hydrogen-like model with r²SCAN's band mass", "above_valence_band_eV": 0.8, "below_conduction_band_eV": 0.0, "kind": "shallow donor"}, {"charges": "+1/0", "rests_on": "a hydrogen-like model with r²SCAN's band mass", "above_valence_band_eV": 0.8, "below_conduction_band_eV": 0.0, "kind": "shallow donor"}], "formation_energy_with_fermi_level_at_valence_band_top_eV": {"+3": -0.28, "+2": 0.52, "+1": 1.32, "0": 2.12}, "formation_energy_with_fermi_level_in_mid_gap_eV": 0.93, "growth_for_these_energies": {"favours_the_defect": "most", "chemical_potentials_from_elements_at_0_K_eV": {"Nb": -1.57, "Pb": 0.0}, "in_equilibrium_with": ["solid PbNbS₂ from the Materials Project"]}}, "bader_charges": {"method": "Bader's partition of r²SCAN+rVV10's density in our DFT code, on VASP's structures and spins, in units of e. They are usually much smaller than formal charges.", "by_the_cell's_charge": {"+3": {"guest": 2.03, "atom_that_it_replaces": 1.06, "nearest_neighbours": [{"element": "S", "count": 6, "mean_charge": -1.01, "in_the_perfect_crystal": -1.06}]}}}, "second_code": {"method": "Our DFT code repeated the stable states in r²SCAN+rVV10 as single points on VASP's structures and spins, with its own PAW files and its own energies of the elements. It then searched each for a lower electronic state, with the spin free and the atoms held. The structures, the band edges, any change in a larger supercell and any hydrogen-like estimate are taken from the first calculation, so those aren't checked.", "formation_energy_from_the_elements_in_mid_gap": {"VASP_eV": -0.64, "dft_eV": -0.64, "difference_as_percent": -0.6}, "search_by_charge": {"+3": "It found no state more than 0.05 eV lower."}}}, "HSE06": {"method": {"name": "HSE06 supercell at one k-point, with the atoms relaxed from where r²SCAN+rVV10 left them after a search in PBEsol, and corrected for its size, with r²SCAN+rVV10's changes of energy in a larger supercell of 128 atoms at four k-points", "program": "Our DFT code, after the semilocal runs in VASP 6.6.1, with our own scripts for the search, the relaxations and the size correction", "known_error": "As it's run here, against 33 measured levels of 4d and 5d metals on a site (21 in Si or Ge), this method was 0.12 eV off on average, or 10% of the gap (32% at worst), and mostly too high, where guessing mid-gap is 26% off. Any that it didn't find in the gap (6) count as at its edge. That passed our mark. For impurities of all sorts it missed our pass mark in Ge, since it lacked over a fifth of the levels and it often mistook the change from one guest to another: 30 levels were 24% of the gap off on average, and mostly too high. The tests of the method as it's run here weren't blind: the calculation, and our rules for which values count, were refined after results on those cases had been seen, though nothing was fitted to them."}, "values": {"host_band_gap_eV": 0.8, "stable_charges": null, "transition_levels": [{"charges": "+3/+2", "above_valence_band_eV": 0.55, "below_conduction_band_eV": 0.26}, {"charges": "+2/+1", "above_valence_band_eV": null, "below_conduction_band_eV": null}, {"charges": "+1/0", "above_valence_band_eV": null, "below_conduction_band_eV": null}], "capture_of_a_carrier": {"charge_before": 2, "captures": "hole", "zero_phonon_line_eV": 0.55, "relaxation_energy_eV": 0.25, "mean_phonon_energy_meV": 31, "huang_rhys_factor": 7.9, "classical_barrier_to_nonradiative_capture_eV": 0.09, "emission_peak_if_radiative_eV": 0.3, "emission_width_at_300_K_eV": 0.28}}}, "DD-RSH-CAM": {"method": {"name": "DD-RSH-CAM supercell at one k-point, with the atoms relaxed from where r²SCAN+rVV10 left them after a search in PBEsol, and corrected for its size, with r²SCAN+rVV10's changes of energy in a larger supercell of 128 atoms at four k-points", "program": "Our DFT code, after the semilocal runs in VASP 6.6.1, with our own scripts for the search, the relaxations and the size correction", "known_error": "As it's run here, against 31 measured levels of 4d and 5d metals on a site (21 in Si or Ge), this method was 0.17 eV off on average, or 13% of the gap (32% at worst), and mostly too high, where guessing mid-gap is 25% off. Any that it didn't find in the gap (6) count as at its edge. That passed our mark. It gave no value for 2 more. For impurities of all sorts it missed our pass mark in Ge, since it lacked over a fifth of the levels and it often mistook the change from one guest to another: 30 levels were 23% of the gap off on average, and mostly too high. The tests of the method as it's run here weren't blind: the calculation, and our rules for which values count, were refined after results on those cases had been seen, though nothing was fitted to them."}, "values": {"host_band_gap_eV": 0.59, "stable_charges": null, "transition_levels": [{"charges": "+3/+2", "above_valence_band_eV": 0.45, "below_conduction_band_eV": 0.14}, {"charges": "+2/+1", "above_valence_band_eV": null, "below_conduction_band_eV": null}, {"charges": "+1/0", "above_valence_band_eV": null, "below_conduction_band_eV": null}]}}}, "agreement": "This defect has no settled list of stable charges in HSE06 or DD-RSH-CAM, so the functionals aren't compared on those, or on whether it has donor or acceptor levels. The one level that can be compared is (+3/+2): r²SCAN+rVV10, HSE06 and DD-RSH-CAM put it 100%, 69% and 76% of the way up their gaps, and differ by 31% of the gap. In r²SCAN+rVV10 it is taken as shallow, with a hydrogen-like model's depth. Levels that aren't settled in HSE06 and DD-RSH-CAM are left out of this comparison, and may differ more. These results aren't independent: the hybrids start from r²SCAN+rVV10's structures and spins, or from each other's, and try no other charge, and r²SCAN+rVV10 takes HSE06's band edges.", "formation_energy_from_the_elements_in_mid_gap": {"about": "The guest comes from its element at 0 K, and any atom that it replaces returns to its own, so no compound limits their chemical potentials. The Fermi level is in the middle of HSE06's gap, and each method has its own lowest charge there. The elements have r²SCAN's structures and magnetic orders in each method, but for weak moments and moves worth under 0.05 eV, and any change that r²SCAN found in a larger supercell is added in each. Unless it's noted otherwise, the r²SCAN and rev-vdW-DF2 values are VASP's, shifted by our DFT code's difference from it on single points in r²SCAN. The HSE06 value comes from the same code and supercells as its levels, with no dispersion forces. The rev-vdW-DF2 value comes from single points in VASP on r²SCAN's structures and spins, at each charge within 0.5 eV of the lowest in r²SCAN. HSE06's and rev-vdW-DF2's formation energies haven't been checked against measurements.", "r²SCAN+rVV10": {"program": "VASP, shifted towards our DFT code", "charge": 3, "energy_eV": -0.64}, "HSE06": {"no_value": "It isn't settled in this method."}, "rev-vdW-DF2": {"program": "VASP, shifted towards our DFT code", "charge": 3, "energy_eV": -0.49}, "agreement": {"on_the_sign": "they agree", "spread_eV": 0.15, "spread_as_percent_of_the_mean_size": 27}}, "explaining_quantities": {"about": "These are for the first supercell, and the charges that came out stable, except those whose energy is only an estimate. Each functional relaxes from the last one's structure, and stops once it's predicted to gain under 8 meV more (16 in r²SCAN, after its first step), so distances may be a few hundredths of an Å off its own minimum, or still the last one's. One k-point can split bonds that should be equal, by as much as 6% for a soft centre in a narrow gap, and so a splitting of that size doesn't show a real distortion. A guest's move off its site may be false too. Orbitals are Kohn–Sham ones at the supercell's one k-point, which misses the band edges, and count from that functional's own valence-band top with no correction for the cell's charge, so they aren't transition levels. The nearest atoms needn't all be bonded.", "host_band_edges_on_r²SCAN+rVV10's_structure_with_the_mean_potentials_aligned": {"r²SCAN+rVV10": {"valence_band_top_eV": 0.0, "conduction_band_bottom_eV": 0.6}, "HSE06": {"valence_band_top_eV": -0.15, "conduction_band_bottom_eV": 0.66}}, "host_static_permittivity_in_r²SCAN_principal_values": [217.1, 217.1, 217.1], "r²SCAN+rVV10": {"moments_and_shares": "within VASP's atomic spheres", "nearest_atoms_of_the_replaced_atom_Å": {"S": [2.97, 2.97, 2.97, 2.97, 2.97, 2.97]}, "by_charge": {"+3": {"nearest_atoms_Å": {"S": [2.49, 2.49, 2.54, 2.54, 2.54, 2.54]}, "guest_off_its_site_Å": 0.0, "largest_move_of_a_host_atom_Å": 0.49, "the_cell's_moment_μB": 0, "highest_filled_orbital": {"eV": -0.52, "percent_on_the_guest": 5}, "lowest_empty_orbital": {"eV": 0.78, "percent_on_the_guest": 71}}}}, "HSE06": {"moments_and_shares": "Hirshfeld's and Voronoi's, in our DFT code", "nearest_atoms_of_the_replaced_atom_Å": {"S": [2.97, 2.97, 2.97, 2.97, 2.97, 2.97]}, "by_charge": {"+3": {"is_settled": false, "nearest_atoms_Å": {"S": [2.46, 2.46, 2.51, 2.51, 2.51, 2.51]}, "guest_off_its_site_Å": 0.0, "largest_move_of_a_host_atom_Å": 0.51, "the_cell's_moment_μB": 0, "highest_filled_orbital": {"eV": -0.57, "percent_on_the_guest": 3}, "lowest_empty_orbital": {"eV": 1.12, "percent_on_the_guest": 16}}, "+2": {"is_settled": false, "nearest_atoms_Å": {"S": [2.52, 2.52, 2.55, 2.55, 2.58, 2.58]}, "guest_off_its_site_Å": 0.0, "largest_move_of_a_host_atom_Å": 0.45, "the_cell's_moment_μB": 1, "moment_on_the_guest_μB": 0.84, "highest_filled_orbital": {"eV": 0.04, "percent_on_the_guest": 44}, "lowest_empty_orbital": {"eV": 1.17, "percent_on_the_guest": 4}}}}, "DD-RSH-CAM": {"moments_and_shares": "Hirshfeld's and Voronoi's, in our DFT code", "nearest_atoms_of_the_replaced_atom_Å": {"S": [2.97, 2.97, 2.97, 2.97, 2.97, 2.97]}, "by_charge": {"+3": {"is_settled": false, "nearest_atoms_Å": {"S": [2.46, 2.46, 2.51, 2.51, 2.51, 2.51]}, "guest_off_its_site_Å": 0.0, "largest_move_of_a_host_atom_Å": 0.51, "the_cell's_moment_μB": 0, "highest_filled_orbital": {"eV": -0.6, "percent_on_the_guest": 4}, "lowest_empty_orbital": {"eV": 0.95, "percent_on_the_guest": 6}}, "+2": {"is_settled": false, "nearest_atoms_Å": {"S": [2.53, 2.53, 2.54, 2.55, 2.57, 2.57]}, "guest_off_its_site_Å": 0.0, "largest_move_of_a_host_atom_Å": 0.45, "the_cell's_moment_μB": 1, "moment_on_the_guest_μB": 0.85, "highest_filled_orbital": {"eV": -0.08, "percent_on_the_guest": 42}, "lowest_empty_orbital": {"eV": 0.98, "percent_on_the_guest": 3}}}}}, "structure": {"host": {"relaxed_in": "r²SCAN+rVV10", "relaxed_by": "our DFT code", "cell": {"a": 5.942}, "sites": [["Pb", "4a", 0, 0, 0], ["S", "4b", 0.5, 0.5, 0.5]], "starting_structure": "a measured one from the Crystallography Open Database"}, "defect_in_r²SCAN+rVV10": {"supercell_vectors_Å": [[8.913, 0.0, -8.913], [0.0, 8.913, -8.913], [8.913, 8.913, 0.0]], "the_16_nearest_atoms_from_the_guest_by_charge_Å": {"+3": [["S", 0.0, 2.49, 0.0], ["S", 0.0, -2.49, 0.0], ["S", -0.01, 0.0, 2.54], ["S", -2.54, 0.0, 0.02], ["S", 2.54, 0.0, -0.01], ["S", 0.01, 0.0, -2.54], ["Pb", 0.01, -2.96, -2.97], ["Pb", -2.98, -2.96, 0.01], ["Pb", 0.0, 2.97, -2.97], ["Pb", 2.98, 2.97, 0.0], ["Pb", 0.0, 2.97, 2.98], ["Pb", 2.99, -2.96, 0.0], ["Pb", -2.98, 2.97, 0.0], ["Pb", -2.98, 0.01, -2.97], ["Pb", 0.0, -2.96, 2.99], ["Pb", 2.99, 0.01, 2.99]]}}}, "notes": {"on all the methods": ["Charges from +3 to +1 were calculated, in a supercell of 54 atoms whose images lie 12.6 Å apart. There, at one mean-value k-point, away from Γ, VASP relaxed 13 defect structures with PBEsol, and then, with r²SCAN+rVV10, the best at each charge that the defect held. A relaxation stops, often at its first step in the second functional, once it is predicted to gain under 4 meV more in the first or 8 meV in the second (16 after its first step), and that gain is counted. One that runs out of steps may have up to 50 meV left. The size correction (after Kumagai and Oba) uses a static permittivity of over 200. Of the structures in PBEsol, 4 began from random distortions, at a charge of +3. Where PBEsol left other forms near the best there, the lowest few were relaxed in r²SCAN+rVV10 too. That stage found no clearly lower state that is counted.", "Only the nearest neighbours are listed, so longer bonds may be left out.", "Every value leaves out spin–orbit coupling, which in r²SCAN+rVV10 narrows the host's gap by 0.48 eV (82%).", "The host was relaxed with its symmetry kept. On a coarser k-mesh that both codes took, VASP's gap with the supercell's PAW files differs from our DFT code's in HSE06 by +0.011 eV (+1.4%), and in DD-RSH-CAM by +0.051 eV (+8.7%). The conduction-band bottom is set by our DFT code's gap, so depths below it from VASP's cells would change by as much against VASP's own.", "DD-RSH-CAM's share of exact exchange comes from the electronic permittivity in r²SCAN, and wasn't made self-consistent. Fitted to the screening in the random-phase approximation on r²SCAN's bands, its inverse range is 1.22 Å⁻¹.", "Spin–orbit coupling closes the host's gap in r²SCAN, or nearly does, and may invert its bands, so that gap's change may understate how far the edges move.", "The search can still miss a lower structure. In 91 settled defects of a random sample, twelve further random starting structures at each charge that they held lowered the least energy at some Fermi level by over 0.1 eV in 11, in r²SCAN's first supercell. The median of those falls was 0.4 eV (17% of the gap), and the largest 1.9 eV. Counting unstable charges too, 27 of 424 states fell by over 0.1 eV. This record's values include no such further random structures.", "To scale any error here, 0.1 eV is 12% of this crystal's gap in HSE06. The tests and other runs of ours that the methods' notes cite mostly used earlier builds of the programs."], "on r²SCAN+rVV10": ["Aligned by the mean electrostatic potential, HSE06's valence-band top lies 0.15 eV below r²SCAN+rVV10's, and its conduction-band bottom 0.06 eV above r²SCAN+rVV10's, whose gap is 0.60 eV with the supercell's settings. Unless it is said below, a deep level stays put while those edges move, so its depth changes by that edge's shift.", "With r²SCAN+rVV10, VASP also relaxed the states that are stable or nearly so in a larger supercell, of 128 atoms whose images lie 16.8 Å apart, and corrected them likewise. That changed their energies by −0.01 eV at +3 and +0.03 eV at +2 with the electron trapped. In that cell they and the perfect crystal were last relaxed with four k-points in place of one, which by itself changed their energies by up to 0.06 eV, except that a state with a trapped or a widely spread carrier kept one, and takes that change from a state without it. In the larger cell the electron gains nothing by trapping itself. The results include those changes, while the structures are the first cell's. Any other charge takes the change of the nearest one that was repeated without a trapped carrier. Counting from the valence-band top, the first cell alone gave (+3/+2) at 0.77 eV; (+2/+1) not settled; (+1/0) not settled.", "The level (+3/+2) is shallow: no deeper state of its electron was found by a search that began in PBEsol, and a hydrogen-like model with a calculated band mass of 0.19 free-electron masses binds it by under 0.01 eV. The level (+2/+1) is shallow: no deeper state of its electron was found by a search that began in PBEsol, and a hydrogen-like model with a calculated band mass of 0.19 free-electron masses binds it by under 0.01 eV. The level (+1/0) is shallow: no supercell had that charge, and a hydrogen-like model with a calculated band mass of 0.19 free-electron masses binds it by under 0.01 eV.", "At a charge of +3, it has 6 S at 2.49 to 2.54 Å, where Pb had 6 S at 2.97 Å.", "Where Nb has a partly filled d or f shell, its levels are less sure, since r²SCAN misplaces such a shell. No run was made at a charge of 0, so a deeper state there isn't ruled out. No run was made at a negative charge, since the search stops where PBEsol shows no level of the defect's own for more electrons, so such a state isn't ruled out.", "With the Fermi level less than 0.09 eV above the valence-band top its energy is below zero, so it would form until it had pushed the Fermi level back.", "The chemical potentials rest on energies at 0 K in r²SCAN+rVV10, by our DFT code, of the elements, the host and any competing phases, each relaxed within its symmetry and searched for lower magnetic states in small cells. Those phases were picked from lists of known and predicted crystals by earlier calculations and learned potentials' estimates, so one may have been missed. Unmeasured cells that seem to be only the host with a little of the guest weren't counted.", "The formation energy depends only on the difference between the two chemical potentials, and other pairs may give the same."], "on HSE06": ["Our DFT code then relaxed the perfect cell and three of the defect's structures in HSE06, on the same lattice but without dispersion forces. The perfect cell's atoms hardly moved. The valence-band top is the perfect cell's highest level, moved by HSE06's step from its k-point to the true top, and the gap of 0.8 eV is HSE06's by our DFT code.", "At each structure's end our DFT code searched for a lower electronic state, with the net spin free. The atoms were held in that search, so it can miss a state that is lower only once they have moved. For the states that count it found none more than 0.03 eV lower.", "With r²SCAN+rVV10, VASP also relaxed the states that are stable or nearly so in a larger supercell, of 128 atoms whose images lie 16.8 Å apart, and corrected them likewise. That changed their energies by −0.01 eV at +3 and +0.03 eV at +2. In that cell they and the perfect crystal were last relaxed with four k-points in place of one, which by itself changed their energies by up to 0.06 eV, except that a state with a trapped or a widely spread carrier kept one, and takes that change from a state without it. In the larger cell the electron gains nothing by trapping itself. HSE06 wasn't run in that cell, and its energies at those charges are given the same changes. Any other charge takes the change of the nearest one that was repeated without a trapped carrier. Where its own electron is spread and not trapped, that state takes the change of the one without it.", "As the Fermi level rises through the gap, the defect's charge seems to go from +3 to +2, then +1, then 0. (+3/+2) lies 0.55 eV above the valence-band top and 0.26 eV below the conduction-band bottom. (+2/+1) isn't settled: at a charge of +1, a further electron may well be held like the one before it, but this method can't show by how much. (+1/0) isn't settled: at a charge of +1, a further electron may well be held like the one before it, but this method can't show by how much. It isn't known whether the defect can turn negative.", "Counting from the valence-band top, the study from r²SCAN+rVV10's energies, in the same gap, has (+3/+2) shallow, under 0.01 eV from the conduction-band bottom by a hydrogen-like model; (+2/+1) shallow, under 0.01 eV from the conduction-band bottom by a hydrogen-like model; (+1/0) shallow, under 0.01 eV from the conduction-band bottom by a hydrogen-like model.", "At a charge of +3, it has 6 S at 2.46 to 2.51 Å, where Pb had 6 S at 2.97 Å. At a charge of +2, with one unpaired electron and 77% of the atoms' spin on one Nb, it has 6 S at 2.52 to 2.58 Å, where Pb had 6 S at 2.97 Å.", "The defect's own relaxation in HSE06 gained 0.03 eV at +3 and 0.13 eV at +2.", "At a charge of +2 the defect can capture a hole from the valence-band top, which frees 0.55 eV. The atoms then move, by 2.1 amu^½ Å in mass-weighted distance, and give 0.25 eV to phonons, so the emission peaks at 0.30 eV. Of that relaxation, 0.09 eV is the correction for the cell's size, mostly for the ions' polarisation beyond it. The motion and its forces are only those within the cell. By the forces that set off that motion, the phonons' mean energy is 31 meV, and so the Huang–Rhys factor is 7.9. That makes the band 0.21 eV wide at half its height in the cold, and 0.28 eV at 300 K. The two states' parabolas cross 0.09 eV up, which is the classical barrier to capture without light. Any error in HSE06's gap passes into these energies. Stiff modes rule the phonons' mean energy, so the Huang–Rhys factor is a lower bound. This isn't the light of a transition within Nb's own d or f shells, which wasn't calculated. This hybrid's light, as it's calculated here, wasn't checked against measurement. This capture's relaxation rests on one k-point in the first supercell, and has no usable check on more. ", "Where Nb has a partly filled d or f shell, its levels are less sure, since its starting structures and spins come from semilocal functionals, and a hybrid too can misplace such a shell."], "on DD-RSH-CAM": ["Our DFT code then relaxed the perfect cell and three of the defect's structures in DD-RSH-CAM, on the same lattice but without dispersion forces. The perfect cell's atoms hardly moved. The valence-band top is the perfect cell's highest level, moved by DD-RSH-CAM's step from its k-point to the true top, and the gap of 0.6 eV is DD-RSH-CAM's by our DFT code. DD-RSH-CAM's share of exact exchange falls from 100% at short range to 7% at long range, which is the inverse of the crystal's electronic permittivity, and is half way between at 0.4 Å.", "At each structure's end our DFT code searched for a lower electronic state, with the net spin free. The atoms were held in that search, so it can miss a state that is lower only once they have moved. For the states that count it found none more than 0.03 eV lower.", "With r²SCAN+rVV10, VASP also relaxed the states that are stable or nearly so in a larger supercell, of 128 atoms whose images lie 16.8 Å apart, and corrected them likewise. That changed their energies by −0.01 eV at +3 and +0.03 eV at +2. In that cell they and the perfect crystal were last relaxed with four k-points in place of one, which by itself changed their energies by up to 0.06 eV, except that a state with a trapped or a widely spread carrier kept one, and takes that change from a state without it. In the larger cell the electron gains nothing by trapping itself. DD-RSH-CAM wasn't run in that cell, and its energies at those charges are given the same changes. Any other charge takes the change of the nearest one that was repeated without a trapped carrier. Where its own electron is spread and not trapped, that state takes the change of the one without it.", "As the Fermi level rises through the gap, the defect's charge seems to go from +3 to +2, then +1, then 0. (+3/+2) lies 0.45 eV above the valence-band top and 0.14 eV below the conduction-band bottom. (+2/+1) isn't settled: at a charge of +1, a further electron may well be held like the one before it, but this method can't show by how much. (+1/0) isn't settled: at a charge of +1, a further electron may well be held like the one before it, but this method can't show by how much. It isn't known whether the defect can turn negative.", "Counting from the valence-band top, the study from r²SCAN+rVV10's energies, in HSE06's gap of 0.8 eV, has (+3/+2) shallow, under 0.01 eV from the conduction-band bottom by a hydrogen-like model; (+2/+1) shallow, under 0.01 eV from the conduction-band bottom by a hydrogen-like model; (+1/0) shallow, under 0.01 eV from the conduction-band bottom by a hydrogen-like model.", "At a charge of +3, it has 6 S at 2.46 to 2.51 Å, where Pb had 6 S at 2.97 Å. At a charge of +2, with one unpaired electron and 77% of the atoms' spin on one Nb, it has 6 S at 2.53 to 2.57 Å, where Pb had 6 S at 2.97 Å.", "The defect's own relaxation in DD-RSH-CAM gained 0.03 eV at +3 and 0.12 eV at +2.", "Where Nb has a partly filled d or f shell, its levels are less sure, since its starting structures and spins come from semilocal functionals, and a hybrid too can misplace such a shell."]}, "run_times": ["HSE06 single point, with a search for lower states, in our DFT code, 2 runs (54 atoms): 236 to 256 s each on 8 vCPUs (AMD EPYC, Intel Xeon).", "HSE06 relaxation, with a search for lower states, in our DFT code, 4 runs (54 atoms): 85 to 2,231 s each on 8 vCPUs (AMD EPYC, Intel Xeon).", "HSE06 band edges of the host in our DFT code (2 atoms): 5 s on 16 vCPUs (AMD EPYC).", "DD-RSH-CAM single point, with a search for lower states, in our DFT code (54 atoms): 211 s on 8 vCPUs (AMD EPYC).", "DD-RSH-CAM relaxation, with a search for lower states, in our DFT code, 4 runs (54 atoms): 161 to 1,392 s each on 8 vCPUs (AMD EPYC).", "DD-RSH-CAM band edges of the host in our DFT code (2 atoms): 6 s on 16 vCPUs (AMD EPYC).", "HSE06 single point of a reference in our DFT code, 2 runs (1 atoms): 15 to 20 s each on 8 vCPUs (AMD EPYC).", "r²SCAN+rVV10 single point, with a search for lower states, in our DFT code, 2 runs (54 atoms): 29 to 47 s each on 8 vCPUs (AMD EPYC).", "r²SCAN+rVV10 single point of a reference in our DFT code, 2 runs (1 atoms): 2 to 10 s each on 8 vCPUs (AMD EPYC, Intel Xeon)."]}